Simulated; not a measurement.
{"formula": "K4Rh3IrSe8", "space_group": "R-3m", "property": "electric field gradients and quadrupole couplings", "method": {"name": "r²SCAN", "program": "dft", "known_error": "These runs use's own PAW data, which differ from the ground state's."}, "notes": ["The gradients are for atoms at rest. Vzz is the tensor's principal value of largest size. A coupling is the size of eQVzz/h, for the isotope's tabulated quadrupole moment Q (Stone, IAEA, INDC(NDS)-0833, 2021). A site's number counts its element's sites in the structure's order.", "Spin–orbit coupling is left out, which can move the gradients at and beside Ir. In our tests it moved some heavy elements' by next to nothing, and Bi's in Bi₂Se₃ by over half."], "structure": {"cell": {"a": 7.717, "c": 21.282}, "sites": [["K", "3a", 0, 0, 0], ["K", "9e", 0.5, 0, 0], ["Rh", "9d", 0.5, 0, 0.5], ["Ir", "3b", 0, 0, 0.5], ["Se", "6c", 0, 0, 0.2237], ["Se", "18h", 0.1665, 0.8335, 0.5567]], "relaxed_in": "r²SCAN", "starting_structure": "a calculated one from the Alexandria database"}, "values": {"sites": {"K1": {"Vzz_1e21_V_per_m2": -1.8, "asymmetry": 0.0, "isotope": "39K", "quadrupole_coupling_size_MHz": 2.63, "highest_NQR_line_MHz": 1.31}, "K2": {"Vzz_1e21_V_per_m2": -1.94, "asymmetry": 0.0, "isotope": "39K", "quadrupole_coupling_size_MHz": 2.83, "highest_NQR_line_MHz": 1.42}, "Rh": {"Vzz_1e21_V_per_m2": 2.14, "asymmetry": 0.05}, "Ir": {"Vzz_1e21_V_per_m2": 7.62, "asymmetry": 0.0, "Vzz_axis": "along c", "isotope": "191Ir", "quadrupole_coupling_size_MHz": 150, "highest_NQR_line_MHz": 75.2}, "Se1": {"Vzz_1e21_V_per_m2": -8.38, "asymmetry": 0.0}, "Se2": {"Vzz_1e21_V_per_m2": -9.34, "asymmetry": 0.28}}}, "ground_state": {"method": "r²SCAN", "program": "dft", "energy_above_hull_meV_per_atom": 2, "magnetic_order": "none"}, "notes_on_the_results": {"notes": ["By Löwdin's projections in the DFT code, Ir's d orbitals hold 7.93 electrons, and dxy + dx²−y² − (dxz + dyz)/2 − dz² is −0.13, with z along the axis of Vzz. These counts move charge from anions to cations, so they compare only between sites with like neighbours, and to about 0.03 electron. A positive imbalance makes Vzz more positive, but uneven p orbitals, which aren't counted, often outweigh it.", "The gradient at Ir is less sure than the known error says.", "The remaining notes are on the crystal's structure and ground state.", "At its size, the gap in r²SCAN is typically 20 to 40% too narrow, by our tests, and can be under half the real one."]}, "run_times": {"this_property": ["r²SCAN single point with electric field gradients (16 atoms, 100 k-points): 44 s on 4 vCPUs (Intel Xeon).", "r²SCAN single point (16 atoms, 100 k-points): 37 s on 4 vCPUs (Intel Xeon).", "Together these used 5.4 vCPU-minutes."]}}